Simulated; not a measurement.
{"formula": "MoS2", "space_group": "P6_3/mmc", "property": "point defect", "of": {"defect": "Ag on Mo's site"}, "method": {"name": "DD-RSH-CAM supercell at one k-point, with the atoms relaxed from where r²SCAN+rVV10 left them after a search in PBEsol, and corrected for its size, with r²SCAN+rVV10's changes of energy in a larger supercell of 114 atoms", "program": "VASP 6.6.1, with our DFT code for the band gap and the permittivities, and pydefect 0.10.1 for the correction", "known_error": "Only four levels of V to Ni in semiconductors were checked, which were 0.5 eV from measured ones on average and up to 1.2; those tests had no larger supercell, no relaxation in the hybrid and no 4d or 5d guest. This method failed a later check on impurities of many sorts, though it would have passed without the cases in Ge. It missed 6 of 24 measured levels, and we allowed at most a fifth. With each missed one put at a band edge, it was off by 19% of the gap on average, and a guess of mid-gap by 28%. That leaves out 82 more, which it hadn't settled or hadn't been run for. Of the 17 in hosts other than Ge it missed 3, and was off by 14%, against that guess's 25%."}, "notes": ["Charges from +1 to −4 were calculated, in a supercell of 54 atoms whose images lie 9.5 Å apart. There, at one mean-value k-point, away from Γ, VASP relaxed 29 defect structures with PBEsol, and then, with r²SCAN+rVV10, the best at each charge that the defect held. A relaxation stops, often at its first step in the second functional, once it is predicted to gain under 4 meV more in the first or 8 meV in the second, and that gain is counted. One that runs out of steps may have up to 50 meV left. The size correction (after Kumagai and Oba) uses a static permittivity of 5.8 to 14.8 by axis.", "Where Ag has a partly filled d or f shell, its levels are less sure, since its starting structures and spins come from semilocal functionals, and a hybrid too can misplace such a shell.", "Each charge's spin was chosen at a k-point that splits degenerate levels, and in PBEsol unless another came close there, so a higher one may be the true one. Only the nearest neighbours are listed, so longer bonds may be left out."], "caution": "Some of these results are doubtful; see the notes after them.", "structure": {"cell": {"a": 3.173, "c": 12.435}, "sites": [["Mo", "2c", "1/3", "2/3", 0.25], ["S", "4f", "1/3", "2/3", 0.6249]], "relaxed_in": "r²SCAN+rVV10", "starting_structure": "a measured one from the Crystallography Open Database"}, "values": {"host_band_gap_eV": 1.47, "stable_charges": [0, -1, -2], "transition_levels": [{"charges": "0/-1", "above_valence_band_eV": 0.59, "below_conduction_band_eV": 0.88}, {"charges": "-1/-2", "above_valence_band_eV": 1.17, "below_conduction_band_eV": 0.3}], "capture_of_a_carrier": {"charge_before": 0, "captures": "electron", "zero_phonon_line_eV": 0.88, "relaxation_energy_eV": 0.04, "mean_phonon_energy_meV": null, "huang_rhys_factor": null, "classical_barrier_to_nonradiative_capture_eV": null, "emission_peak_if_radiative_eV": 0.85, "emission_width_at_300_K_eV": 0.11}}, "ground_state": {"method": "r²SCAN+rVV10", "program": "our DFT code", "energy_above_hull_meV_per_atom": 0, "magnetic_order": "none"}, "notes_on_the_results": {"notes": ["VASP then relaxed the perfect cell and six of the defect's structures in DD-RSH-CAM, on the same lattice but without dispersion forces. The perfect cell's atoms moved by up to 0.02 Å, which gained 0.23 eV, and the defect's structures were given the same moves beforehand. The valence-band top is the perfect cell's highest level, moved by r²SCAN's step from its k-point to the true top. The gap of 1.47 eV is DD-RSH-CAM's by our DFT code on r²SCAN's structure, less the 0.01 eV by which relaxing narrowed it at the cell's k-point. DD-RSH-CAM's share of exact exchange falls from 100% at short range to 8% at long range, which is the inverse of the crystal's electronic permittivity, and is half way between at 0.3 Å. Where a band edge is made of d levels whose shell isn't full, DD-RSH-CAM's gap can be far too wide: by 1 to 3 eV in the monoxides from MnO to NiO (Liu et al., 2020, J. Phys.: Condens. Matter 32, 015502). In our tests it is 0.7 eV too wide in TiO₂, whose shell is empty, and in LiCoO₂, whose cobalt has no moment, it is 6.5 eV where HSE06 gives 4.2.", "With r²SCAN+rVV10, VASP also relaxed the states that are stable or nearly so in a larger supercell, of 114 atoms whose images lie 13.8 Å apart, and corrected them likewise. That changed their energies by +0.10 eV at +1, +0.01 eV at 0, −0.03 eV at −1, −0.08 eV at −2, +0.09 eV at −3 and +0.43 eV at −4. DD-RSH-CAM wasn't run in that cell, and its energies at those charges are given the same changes.", "As the Fermi level rises through the gap, the defect's charge goes from 0 to −1, then −2. (0/−1) lies 0.59 eV above the valence-band top and 0.88 eV below the conduction-band bottom. (−1/−2) lies 1.17 eV above the valence-band top and 0.30 eV below the conduction-band bottom. No positive state was found to be stable in the gap (though the crossing (+1/0) lies only 0.17 eV inside the valence band).", "Counting from the valence-band top, the study from r²SCAN+rVV10's energies, in HSE06's gap of 1.5 eV, has (0/−1) at 0.62 eV; (−1/−2) at 1.12 eV. That puts (0/−1) 0.85 eV and (−1/−2) 0.35 eV below HSE06's conduction-band bottom.", "At a charge of −2, with one unpaired electron and 62% of the atoms' spin on three Mo, it has 6 S at 2.50 to 2.73 Å and 2 Mo at 2.95 to 3.04 Å, where Mo had 6 S at 2.39 Å and 1 Mo at 3.17 Å. At a charge of −1, with two unpaired electrons and 72% of the atoms' spin on four Mo, two S and one Ag, it has 6 S at 2.46 to 2.74 Å, where Mo had 6 S at 2.39 Å, and lies 0.3 Å off the site. At a charge of 0, with three unpaired electrons and 79% of the atoms' spin on five Mo, two S and one Ag, it has 6 S at 2.46 to 2.76 Å, where Mo had 6 S at 2.39 Å.", "The defect's own relaxation in DD-RSH-CAM gained 0.02 eV at +1, 0.02 eV at 0, 0.03 eV at −1, 0.02 eV at −2, 0.02 eV at −3 and 0.17 eV at −4.", "At a charge of 0 the defect can capture an electron from the conduction-band bottom, which frees 0.88 eV. The atoms then move, by 1.5 amu^½ Å in mass-weighted distance, and give 0.04 eV to phonons, so the emission peaks at 0.85 eV. They relax too little within the cell for the phonons' energy to be told from noise, but by a classical estimate the band is 0.11 eV wide at half its height at 300 K. As it came, that energy is 33 meV, for a Huang–Rhys factor of 1.2, which is only for information. The two states' parabolas cross 4.6 eV up, which is the classical barrier to capture without light. Any error in DD-RSH-CAM's gap passes into these energies. This isn't the light of a transition within Ag's own d or f shells, which wasn't calculated. With so little relaxation the barrier can't be told from noise either. This hybrid's light wasn't checked against measurement.", "In r²SCAN another spin lay about as low at a charge of 0, −1 and −2. The hybrid may not have been run with that spin, so such a charge may be more stable than it seems here.", "The functionals r²SCAN+rVV10, HSE06 and DD-RSH-CAM agree that this defect can turn negative (an acceptor level), and that it is stable at a charge of 0, −1 and −2. A level counts here however deep it is, and needn't dope the crystal. Of the levels that can be compared, (−1/−2) differs most: r²SCAN+rVV10, HSE06 and DD-RSH-CAM put it 76%, 83% and 80% of the way up their gaps, and differ by 7% of the gap. These results aren't independent: each hybrid starts from r²SCAN+rVV10's structures and spins and tries no other charge, and r²SCAN+rVV10 takes HSE06's band edges.", "Across a series of dopants on Mo's site in this crystal, r²SCAN+rVV10, HSE06 and DD-RSH-CAM agree on the trend of the levels that all three give as values. Among 20 dopants, 224 pairs of those levels have the same charges and lie at least 5% of the gap apart in some functional, and all three put 224 of these pairs in the same order. That leaves out any level that one of them doesn't settle, on which they may agree less. On whether a dopant can turn positive, negative, both or neither anywhere in the gap, they agree for 19 of the 20 whose stable charges all three give.", "The remaining notes are on the crystal's structure and ground state.", "At its size, the gap in r²SCAN+rVV10 is typically 20 to 40% too narrow, by our tests, and can be under half the real one."]}, "run_times": {"this_property": ["Our DFT code, r²SCAN DFPT permittivity and Born charges with their ground state (6 atoms, 243 k-points, further k-points of its own for the field's response): 32 s on 4 vCPUs (Intel Xeon).", "Our DFT code, RPA@r²SCAN dielectric matrix at one q-point with its ground state (6 atoms, 9 k-points, 973 empty bands, 150 eV screening cutoff): 5 s on 16 vCPUs (AMD EPYC).", "Our DFT code, DD-RSH-CAM single point (6 atoms, 243 k-points): 16 s on 16 vCPUs (AMD EPYC).", "Our DFT code, DD-RSH-CAM's screened stand-in single point with band energies (6 atoms, 243 k-points, bands at 4 k-points): 43 s on 16 vCPUs (AMD EPYC).", "Our DFT code, r²SCAN single point, 2 runs (6 atoms): 4 s (98 k-points) and 9 s (432 k-points) on 4 vCPUs (Intel Xeon).", "Our DFT code, r²SCAN single point with band energies, 4 runs (6 atoms): from 7 s (98 k-points, bands at 8 k-points) to 11 s (98 k-points, bands at 79 k-points) on 4 vCPUs (Intel Xeon), summing to 34 s.", "Our DFT code, HSE06 single point with band energies (6 atoms, 243 k-points, bands at 4 k-points): 47 s on 16 vCPUs (Intel Xeon).", "Our DFT code, r²SCAN DFPT Γ-point phonons, permittivity and Born charges with their ground state (6 atoms, 243 k-points, further k-points of its own for the field's response): 12 s on 16 vCPUs (Intel Xeon).", "pydefect, finite-size charge corrections, 46 runs: 2 to 3 s each on 4 vCPUs, summing to 96 s.", "Its runs, timed or not, include those on the perfect crystal, and the semilocal search for the defect's structures."]}}